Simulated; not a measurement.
{"formula": "Sr2PtAu", "space_group": "Amm2", "property": "Mössbauer parameters", "of": {"nucleus": "197Au"}, "method": {"name": "r²SCAN", "program": "dft", "known_error": "Those of linear gold(I) were 11 to 38% too small, and those of square-planar gold(III) up to 1.9 mm/s off, most of all where the measured one is near zero."}, "notes": ["Spin–orbit coupling is left out, which can move the gradients at and beside Pt and Au. In our tests it moved some heavy elements' by next to nothing, and Bi's in Bi₂Se₃ by over half.", "The line was fitted to shifts from −1.47 to +2.45 mm/s, so one outside that range may be further off."], "caution": "The crystal's structure or ground state is in some doubt; see the notes after the results.", "structure": {"cell": {"a": 4.58, "b": 4.271, "c": 11.368}, "sites": [["Sr", "2a", 0, 0, 0], ["Sr", "2b", 0.5, 0, 0.2789], ["Pt", "2a", 0, 0, 0.7155], ["Au", "2b", 0.5, 0, 0.5653]], "relaxed_in": "r²SCAN", "starting_structure": "a calculated one from the Alexandria database"}, "values": {"sites": {"Au": {"isomer_shift_mm_per_s": null, "quadrupole_splitting_mm_per_s": 1.98, "Vzz_1e21_V_per_m2": 17.6, "asymmetry": 0.59, "Vzz_axis": "along b"}}}, "ground_state": {"method": "r²SCAN", "program": "dft", "energy_above_hull_meV_per_atom": 8, "magnetic_order": "none"}, "notes_on_the_results": {"notes": ["The parameters are for atoms at rest. Velocities are for the γ ray of 77.3 keV. The splitting has the sign of eQVzz, for the ground level's tabulated quadrupole moment Q of +547 mb (Stone, IAEA, INDC(NDS)-0833, 2021).", "At Au the isomer shift comes out as +6.82 mm/s.", "By Löwdin's projections in the DFT code, Au's d orbitals hold 9.69 electrons, and dxy + dx²−y² − (dxz + dyz)/2 − dz² is −0.01, with z along the axis of Vzz. These counts move charge from anions to cations, so they compare only between sites with like neighbours, and to about 0.03 electron. A positive imbalance makes Vzz more positive, but uneven p orbitals, which aren't counted, often outweigh it.", "The isomer shift is against a source in Pt, from the density at the nucleus by a straight line that is fitted to the measured shifts of 12 sites. It misses those by nearly a fifth of their range, so the shift isn't given as a value.", "The remaining notes are on the crystal's structure and ground state.", "The crystal lies 8 meV per atom above another structure of this formula, one from Alexandria in space group P2_1/m."]}, "run_times": {"this_property": ["r²SCAN single point with electric field gradients (4 atoms, 9,438 k-points): 2.5 min on 4 vCPUs (Intel Xeon).", "r²SCAN single point with electric field gradients on a coarser k-mesh as a check (4 atoms, 3,600 k-points): 60 s on 4 vCPUs (Intel Xeon).", "r²SCAN single point (4 atoms, 1,944 k-points): 80 s on 4 vCPUs (Intel Xeon).", "Together these used 20 vCPU-minutes."]}}